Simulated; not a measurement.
{"material": "amorphous SiO₂/largely crystalline HfO₂ with an oxide layer of 75% Dy and 25% Y", "family": "dipole layers between amorphous silica and largely crystalline hafnia", "design": {"dopant": "Y", "codopant": "Dy", "share": 75}, "added_cations_1e14_per_cm2": {"Dy": 5.44, "Y": 1.81}, "method": "Learned potentials made this structure. NEP89 quenched the two films, and PET-MAD relaxed them, and then, with every mass set to 25 u, melted the middle of the stack at 5000 K, held it at 3200 K for 4.5 ps, cooled it to 1400 K in 9 ps and then to 100 K, and relaxed it. r²SCAN in our DFT code at 500 eV (PAW, Γ point, dipole correction) then relaxed it for up to 12 steps, towards 0.12 eV/Å. Atoms tagged 0 stayed where the potentials put them, and those tagged 2 moved as one body. The undoped stacks' and crystalline oxides' values were calculated beforehand in our DFT code, with the same PAW files. A threshold shift is the vacuum step of a blank, which is the same stack with a layer of HfO₂, less this stack's. The learned potential is poor for open 4f shells, so it melted Y in place of Dy, and only the DFT relaxation tells the two apart. There Dy is trivalent, with its 4f electrons held in the core, so their levels are left out of the gap.", "check_against_measurements": "This method missed its check: for six elements, differences between mean shifts were 0.32 V off, where 0.25 was allowed and predicting no change gives 0.44. That supports a large change's direction, and not its size. The other quantities are unchecked. Measured with Dy alone, in other stacks: about −0.25 V from a 1 nm cap, of which an unknown share reached the interface (Van Elshocht et al., Journal of Vacuum Science and Technology B 27, 209, 2009). Measured with Y alone, in other stacks: −0.14 V for 0.1 nm of its oxide, and −0.22 V for 0.7 nm (Zheng et al., IEEE Transactions on Electron Devices, 2022).", "limits": "There is no silicon channel, gate metal or fixed charge, and the layer was put at the interface by hand. The potentials have no explicit long-range electrostatics. PET-MAD's energies favour large dipoles more than r²SCAN's do, so it probably exaggerates differences between layers. The slab's free faces can set its gap. The melt's height is fixed by an assumed volume for each oxide, which the added thickness mostly repeats.", "note": "This is one small glass. Its step scatters from glass to glass by 0.6 to 1.2 V, depending on the layer, so only the mean of many is a prediction. A state's shares are as our DFT code divides it among the atoms, and another division would give other shares.", "caution": "Some of these results are doubtful; see the notes after them.", "zero_of_the_shifts": "The blank only adds HfO₂ to HfO₂, which should shift nothing, yet its vacuum step lies 0.26 ± 0.05 V from that of the stack with no layer, for an unknown cause. So the zero of these shifts is unsure by about that much, and those from the blank were mostly more negative than the measured ones.", "threshold_shift_of_all_cells_V": {"mean": -0.321, "standard_error": 0.068, "cells": 128, "mean_from_the_stack_with_no_layer": -0.056}, "r2SCAN": {"vacuum_step_hafnia_less_silica_eV": -1.697, "slab_gap_eV": 3.891, "highest_filled_state_shares": {"O": 0.94, "Si": 0.0, "Hf": 0.03, "Dy": 0.01, "Y": 0.01}, "lowest_empty_state_shares": {"O": 0.43, "Si": 0.0, "Hf": 0.56, "Dy": 0.01, "Y": 0.0}, "threshold_shift_V": 0.236, "largest_force_left_eV_per_angstrom": 0.103, "dopants": {"Dy": {"effective_coordination_number": 5.51, "oxygen_bond_angstrom": 2.274, "share_of_its_oxygens_on_Si": 0.15, "share_of_its_oxygens_on_Hf": 0.81}, "Y": {"effective_coordination_number": 5.2, "oxygen_bond_angstrom": 2.311, "share_of_its_oxygens_on_Si": 0.46, "share_of_its_oxygens_on_Hf": 0.62}}, "Si_O_Si_bridges": 44, "oxygens_on_one_Si": 8, "O_O_bonds": 0}, "structure_from_the_learned_potentials": {"cell_angstrom": [10.5, 10.5, 29.0], "elements": "O Si O O O O O O O O O O O Si Si Si O O Si Si O O O O Si Si O Si Si O Si O Si O O O O Si O Si Si O O O Si O O O O O Si O O O O O O O Si O Si O Si O O Si Si Si Si O O O Hf O O Hf Hf O O O O O O O O O O O O Hf O O O Hf O Hf O O O O O O Hf O Hf O O Hf Hf Hf O O Hf O O O Hf Hf O O O O Hf O Hf Hf O Hf O Hf O Hf O O Hf Hf O O O Hf O O O Hf O Dy O Dy O O O Dy O Dy O Y Dy O O O O O Dy Y", "tags": "01100111000100001100110111110001100100111000001010010110000111100011001111121122222111212221111211212221112211212222112211212122112221122211121211111111111111111111", "positions_angstrom": [[9.02, 7.674, 5.925], [9.95, 7.468, 11.071], [5.703, 6.082, 10.237], [6.569, 7.898, 8.535], [5.704, 0.952, 7.576], [3.417, 8.11, 10.284], [3.974, 1.689, 16.581], [2.832, 1.762, 9.422], [7.184, 9.766, 5.987], [5.627, 4.313, 5.359], [6.888, 3.154, 7.244], [8.827, 3.63, 12.21], [9.786, 10.264, 5.884], [10.114, 6.482, 6.263], [3.222, 9.884, 6.205], [6.782, 3.162, 5.615], [0.953, 7.212, 10.528], [0.007, 4.512, 15.031], [4.653, 4.762, 6.624], [9.652, 3.538, 5.899], [4.39, 6.933, 12.441], [3.14, 5.62, 10.432], [3.261, 10.345, 7.757], [5.416, 2.403, 9.654], [4.537, 5.816, 11.323], [2.392, 6.945, 9.821], [1.802, 10.016, 10.108], [9.947, 4.621, 11.626], [9.175, 4.836, 8.521], [6.327, 1.685, 5.125], [5.993, 0.391, 6.053], [7.56, 9.607, 10.447], [3.111, 9.527, 10.992], [0.166, 2.249, 5.758], [3.303, 5.57, 6.2], [0.833, 4.272, 12.45], [5.41, 5.811, 7.59], [2.508, 6.942, 6.617], [9.726, 8.887, 11.835], [5.191, 2.963, 12.604], [7.891, 8.596, 9.23], [2.224, 7.022, 8.21], [3.272, 8.268, 6.125], [9.987, 6.098, 7.855], [8.67, 9.215, 6.415], [1.891, 0.118, 5.584], [9.614, 6.185, 12.034], [4.352, 3.371, 7.461], [4.839, 2.692, 14.16], [10.084, 5.055, 5.453], [0.534, 0.724, 6.287], [9.89, 4.501, 9.982], [1.067, 7.062, 5.906], [4.369, 10.488, 10.544], [8.474, 1.802, 14.149], [8.748, 9.251, 8.037], [8.274, 3.358, 5.044], [9.363, 3.619, 7.483], [5.638, 2.512, 8.05], [3.978, 2.122, 11.864], [8.431, 9.929, 11.801], [1.485, 6.365, 14.009], [8.215, 2.192, 12.599], [4.597, 10.316, 5.485], [0.81, 0.624, 7.917], [6.348, 6.304, 8.79], [4.166, 1.579, 10.328], [1.267, 4.729, 13.994], [2.168, 0.381, 8.806], [7.698, 5.417, 8.785], [8.851, 7.467, 9.894], [4.994, 4.481, 12.151], [1.597, 4.688, 19.848], [1.283, 1.27, 15.53], [9.668, 6.037, 17.337], [1.935, 0.83, 23.524], [5.426, 8.292, 19.438], [7.647, 9.788, 13.197], [3.684, 7.229, 23.956], [3.684, 10.036, 23.896], [7.182, 10.038, 23.904], [7.186, 1.979, 23.954], [3.684, 4.787, 23.901], [7.161, 8.747, 20.299], [0.035, 3.43, 20.332], [7.965, 6.536, 15.384], [8.924, 4.833, 21.948], [3.711, 8.832, 20.335], [8.933, 7.555, 22.14], [8.933, 0.833, 23.526], [5.433, 10.081, 21.942], [10.256, 5.902, 19.934], [0.46, 8.755, 20.224], [5.677, 1.037, 20.156], [6.513, 0.178, 16.112], [1.934, 6.081, 23.528], [4.704, 6.43, 19.37], [7.147, 3.677, 20.426], [8.923, 10.082, 21.942], [4.113, 6.103, 15.37], [7.182, 4.789, 23.91], [5.433, 4.833, 21.947], [5.435, 0.832, 23.528], [3.542, 3.879, 20.204], [5.468, 4.652, 19.675], [1.278, 7.719, 16.762], [3.684, 1.977, 23.954], [0.185, 3.418, 22.428], [8.88, 4.482, 19.72], [2.106, 10.15, 19.75], [1.932, 4.829, 21.946], [3.638, 9.698, 15.101], [3.686, 8.667, 22.425], [1.935, 2.302, 22.136], [5.434, 7.554, 22.143], [1.932, 10.078, 21.941], [8.234, 10.472, 15.0], [0.174, 7.323, 18.53], [0.182, 10.037, 23.894], [0.185, 7.229, 23.954], [3.488, 1.214, 19.894], [9.522, 8.854, 17.967], [0.185, 8.666, 22.424], [7.525, 1.148, 19.473], [7.184, 3.422, 22.431], [3.404, 2.539, 18.314], [7.186, 7.231, 23.956], [3.685, 3.418, 22.428], [0.57, 0.573, 18.87], [4.46, 4.19, 15.574], [0.186, 1.978, 23.953], [8.933, 6.083, 23.531], [5.436, 2.305, 22.142], [7.169, 5.597, 18.769], [7.787, 5.342, 16.846], [5.435, 6.082, 23.532], [8.934, 2.306, 22.14], [0.183, 4.787, 23.899], [5.044, 8.183, 17.414], [4.598, 10.083, 16.781], [6.432, 3.922, 16.23], [1.934, 7.552, 22.138], [5.41, 10.283, 18.721], [7.184, 8.672, 22.428], [8.86, 1.007, 11.671], [7.209, 1.986, 17.366], [9.778, 9.212, 15.13], [0.609, 10.025, 16.747], [6.623, 2.329, 12.275], [2.826, 9.601, 12.569], [1.608, 3.44, 18.163], [9.12, 10.13, 19.626], [2.754, 9.849, 17.855], [0.088, 2.848, 16.492], [5.443, 2.652, 18.859], [10.067, 6.987, 15.264], [3.228, 7.759, 13.902], [4.046, 4.44, 17.553], [2.52, 3.837, 14.591], [8.77, 3.601, 17.807], [9.129, 1.07, 16.632], [1.998, 6.379, 18.959], [3.403, 6.728, 17.38], [3.005, 1.202, 14.293]]}, "structure_after_r2SCAN": {"cell_angstrom": [10.5, 10.5, 29.0], "elements": "O Si O O O O O O O O O O O Si Si Si O O Si Si O O O O Si Si O Si Si O Si O Si O O O O Si O Si Si O O O Si O O O O O Si O O O O O O O Si O Si O Si O O Si Si Si Si O O O Hf O O Hf Hf O O O O O O O O O O O O Hf O O O Hf O Hf O O O O O O Hf O Hf O O Hf Hf Hf O O Hf O O O Hf Hf O O O O Hf O Hf Hf O Hf O Hf O Hf O O Hf Hf O O O Hf O O O Hf O Dy O Dy O O O Dy O Dy O Y Dy O O O O O Dy Y", "tags": "01100111000100001100110111110001100100111000001010010110000111100011001111121122222111212221111211212221112211212222112211212122112221122211121211111111111111111111", "positions_angstrom": [[9.02, 7.674, 5.925], [9.942, 7.484, 11.056], [5.712, 6.067, 10.235], [6.569, 7.898, 8.535], [5.704, 0.952, 7.576], [3.429, 8.12, 10.264], [3.85, 1.703, 16.462], [2.827, 1.769, 9.408], [7.184, 9.766, 5.987], [5.627, 4.313, 5.359], [6.888, 3.154, 7.244], [8.805, 3.652, 12.191], [9.786, 10.264, 5.884], [10.114, 6.482, 6.263], [3.222, 9.884, 6.205], [6.782, 3.162, 5.615], [0.951, 7.238, 10.523], [-0.018, 4.554, 14.901], [4.653, 4.762, 6.624], [9.652, 3.538, 5.899], [4.462, 6.978, 12.424], [3.136, 5.645, 10.459], [3.261, 10.345, 7.757], [5.422, 2.419, 9.652], [4.548, 5.84, 11.324], [2.392, 6.957, 9.819], [1.806, 10.016, 10.099], [9.928, 4.628, 11.591], [9.175, 4.836, 8.521], [6.327, 1.685, 5.125], [5.993, 0.391, 6.053], [7.556, 9.628, 10.418], [3.135, 9.544, 10.951], [0.166, 2.249, 5.758], [3.303, 5.57, 6.2], [0.832, 4.27, 12.352], [5.41, 5.811, 7.59], [2.508, 6.942, 6.617], [9.704, 8.902, 11.825], [5.177, 2.966, 12.572], [7.886, 8.598, 9.221], [2.224, 7.022, 8.21], [3.272, 8.268, 6.125], [9.987, 6.098, 7.855], [8.67, 9.215, 6.415], [1.891, 0.118, 5.584], [9.605, 6.195, 12.015], [4.352, 3.371, 7.461], [4.814, 2.695, 14.118], [10.084, 5.055, 5.453], [0.534, 0.724, 6.287], [9.89, 4.495, 9.962], [1.067, 7.062, 5.906], [4.388, 10.5, 10.492], [8.423, 1.844, 14.121], [8.748, 9.251, 8.037], [8.274, 3.358, 5.044], [9.363, 3.619, 7.483], [5.638, 2.512, 8.05], [3.966, 2.125, 11.832], [8.414, 9.952, 11.77], [1.461, 6.397, 13.863], [8.195, 2.21, 12.559], [4.597, 10.316, 5.485], [0.81, 0.624, 7.917], [6.348, 6.304, 8.79], [4.167, 1.59, 10.298], [1.245, 4.766, 13.88], [2.168, 0.381, 8.806], [7.698, 5.417, 8.785], [8.843, 7.471, 9.886], [4.966, 4.491, 12.155], [1.45, 4.788, 19.637], [1.19, 1.337, 15.348], [9.551, 6.138, 17.121], [1.786, 0.947, 23.305], [5.324, 8.37, 19.279], [7.571, 9.839, 13.131], [3.535, 7.346, 23.737], [3.534, 10.153, 23.678], [7.033, 10.154, 23.686], [7.036, 2.096, 23.736], [3.535, 4.903, 23.683], [7.069, 8.836, 20.09], [-0.121, 3.533, 20.109], [7.885, 6.584, 15.12], [8.775, 4.95, 21.729], [3.579, 8.905, 20.143], [8.784, 7.671, 21.922], [8.784, 0.949, 23.308], [5.284, 10.198, 21.724], [10.112, 6.007, 19.721], [0.309, 8.872, 20.012], [5.539, 1.159, 19.966], [6.414, 0.237, 16.008], [1.785, 6.198, 23.31], [4.559, 6.522, 19.187], [6.999, 3.781, 20.202], [8.774, 10.198, 21.724], [4.068, 6.208, 15.25], [7.033, 4.905, 23.691], [5.284, 4.949, 21.729], [5.286, 0.948, 23.309], [3.396, 3.964, 19.99], [5.321, 4.751, 19.439], [1.175, 7.769, 16.546], [3.535, 2.094, 23.736], [0.036, 3.534, 22.21], [8.733, 4.594, 19.51], [1.989, 10.214, 19.551], [1.783, 4.945, 21.727], [3.515, 9.727, 15.014], [3.537, 8.783, 22.207], [1.786, 2.419, 21.918], [5.285, 7.67, 21.924], [1.782, 10.194, 21.722], [8.158, 10.504, 14.944], [0.052, 7.412, 18.314], [0.033, 10.153, 23.675], [0.036, 7.346, 23.736], [3.344, 1.298, 19.681], [9.411, 8.945, 17.744], [0.036, 8.782, 22.206], [7.377, 1.25, 19.27], [7.035, 3.539, 22.213], [3.259, 2.637, 18.132], [7.036, 7.347, 23.738], [3.536, 3.534, 22.209], [0.511, 0.677, 18.615], [4.384, 4.298, 15.428], [0.037, 2.094, 23.735], [8.784, 6.2, 23.313], [5.287, 2.421, 21.924], [7.035, 5.706, 18.54], [7.688, 5.446, 16.623], [5.286, 6.199, 23.314], [8.785, 2.422, 21.922], [0.034, 4.904, 23.681], [5.002, 8.244, 17.251], [4.52, 10.142, 16.655], [6.337, 4.011, 16.061], [1.785, 7.668, 21.92], [5.261, 10.349, 18.592], [7.035, 8.788, 22.21], [8.869, 1.025, 11.656], [7.091, 2.096, 17.185], [9.711, 9.266, 14.97], [0.578, 10.069, 16.548], [6.605, 2.336, 12.22], [2.836, 9.652, 12.516], [1.475, 3.554, 17.948], [9.02, 10.271, 19.363], [2.643, 9.771, 17.695], [-0.025, 2.875, 16.348], [5.304, 2.737, 18.645], [9.988, 7.048, 15.039], [3.193, 7.798, 13.808], [3.937, 4.538, 17.389], [2.511, 3.898, 14.462], [8.658, 3.701, 17.593], [9.028, 1.093, 16.561], [1.869, 6.477, 18.781], [3.281, 6.876, 17.218], [2.945, 1.23, 14.166]]}, "notes_on_the_results": {"known_limit": "Where our DFT code holds a lanthanide's 4f shell in the core, it uses pslibrary's PAW files with an added f projector. That projector was set by agreement with VASP, so a repeat in VASP isn't wholly independent. "}, "run_times": ["melt and quench of 2 cells with the learned potential PET-MAD, 64 runs (164 atoms): 2,912 to 4,964 s each on 4 vCPUs (AMD EPYC, Intel Xeon).", "r²SCAN relaxation in our DFT code, 128 runs (164 atoms): 131 to 1,145 s each on 16 vCPUs (AMD EPYC, Intel Xeon).", "HSE06 single point in our DFT code, 4 runs (164 atoms): 548 to 1,209 s each on 16 vCPUs (AMD EPYC, Intel Xeon)."]}